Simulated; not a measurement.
{"formula": "ScMgNiIr", "space_group": "F-43m", "property": "Mössbauer parameters", "of": {"nucleus": "193Ir"}, "method": {"name": "r²SCAN", "program": "dft", "known_error": "In our tests its isomer shifts missed 7 measured ones by 0.12 mm/s on average, of a range of 2.5, but none was in an alloy."}, "notes": ["The parameters are for atoms at rest. They are calculated with harder PAW data than usual. Velocities are for the γ ray of 73 keV.", "The hyperfine field rests on the calculated magnetic order, leaves out its orbital and dipolar parts, which can be as large, and isn't given as a value. It has hardly been tested at this nucleus, and may be several times off.", "The isomer shift is against Ir metal, from the density at the nucleus by a straight line that is fitted to the measured shifts of 7 sites. So few sites make the known error itself unsure, and five of them are complex ions, which we calculated in salts of our own choice.", "The values leave out spin–orbit coupling."], "caution": "The crystal's structure or ground state is in some doubt; see the notes after the results.", "structure": {"cell": {"a": 6.249}, "sites": [["Sc", "4a", 0, 0, 0], ["Mg", "4b", 0.5, 0.5, 0.5], ["Ni", "4c", 0.25, 0.25, 0.25], ["Ir", "4d", 0.75, 0.75, 0.75]], "relaxed_in": "r²SCAN", "starting_structure": "a calculated one from the Alexandria database"}, "values": {"sites": {"Ir": {"isomer_shift_mm_per_s": 1.38, "quadrupole_splitting_mm_per_s": 0, "contact_hyperfine_field_T": null}}}, "ground_state": {"method": "r²SCAN", "program": "dft", "energy_above_hull_meV_per_atom": 67, "magnetic_order": "ferromagnetic", "kind_of_order_is_decided_in_this_method": false}, "notes_on_the_results": {"notes": ["At Ir the calculation gives a contact hyperfine field of +93.2 T, counted as positive along the crystal's net spin moment.", "By Löwdin's projections, Ir's d orbitals hold 8.42 electrons. These counts move charge from anions to cations, so they compare only between sites with like neighbours, and to about 0.03 electron.", "The remaining notes are on the crystal's structure and ground state.", "The magnetic order is undecided, since the lowest states are too close to rank with confidence. DFT often gives a metal weak moments that the real one lacks, so this one's may not be real."]}, "run_times": {"this_property": ["r²SCAN single point with electric field gradients (4 atoms, 25×25×25 k-mesh, spin-polarised, 800 eV cutoff): 2.3 min on 16 vCPUs (AMD EPYC).", "r²SCAN single point with electric field gradients (4 atoms, 19×19×19 k-mesh, spin-polarised, 800 eV cutoff): 6.9 min on 4 vCPUs (Intel Xeon).", "r²SCAN single point (4 atoms, 3,456 k-points, spin-polarised): 60 s on 4 vCPUs (AMD EPYC).", "Together these used 68 vCPU-minutes."]}}